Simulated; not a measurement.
{"step": "CH3CCH* → CH2CCH* + H*", "face": "Al₃Sc(111)", "about": "Part of a network of reactions for the thermal atomic layer deposition of Al3Sc on itself. The slab was cut from the crystal at rev-vdW-DF2's lattice (a = 4.094 Å), and is 7.3 Å thick, with its lowest 50% of atoms held and Al and Sc outermost. In rev-vdW-DF2 it had the lowest surface energy of 9 endings of 5 low-index faces that aren't polar, each in its smallest cell, at chemical potentials midway between those of the film's equilibria with its two neighbouring solids. In rev-vdW-DF2's tests of this slab with Cl, CO and an adatom, a finer k-mesh than the energies' moved an energy of adsorption by up to 0.03 eV (2.3%), a wider cell (where the site was the same) by 0.04 eV (2.8%), and more held layers by 0.11 eV (7.6%), where the percentages are of those energies' mean size.", "method": "Plane-wave PAW DFT in our DFT code. rev-vdW-DF2 made the structures and vibrations, from starts that learned potentials proposed, and r²SCAN+rVV10, optB88-vdW and RPBE are single points on those structures. optB88-vdW is close kin to rev-vdW-DF2, so their agreement shows little, and RPBE has no dispersion, so it binds large fragments too weakly. A star marks what is adsorbed. Each fragment is alone in its cell on a clean face, where a film that grows is crowded and rough. Energies are electronic, with no zero-point energy unless they say so. The slab is Al48Sc16, with its lowest 32 atoms held, in a cell of 1.16 nm² by 25 Å, with a dipole correction. Its k-mesh is 2×2 shifted for structures and 3×3 shifted for energies, which are extrapolated from a Gaussian smearing of 0.2 eV. Each energy had a search for lower electronic states. rev-vdW-DF2's also tested for a magnet, and the other methods have spin only where it found one. Wavenumbers are with the slab held still, so by the reduced mass the stretch of a bond to one of its atoms is too low, by up to about half where that atom is much the lighter. Reactants and products are each at their lowest found, and apart, from runs that aren't among those timed here. Free molecules and solids were relaxed in rev-vdW-DF2 too, in cells and meshes of their own, and each method has one cutoff for them and the slab. Atoms count as bonded within 1.22 times the sum of their covalent radii plus 0.1 Å, and hollows of different stacking aren't told apart.", "search": "The learned potential PET-MAD began 18 scans and 40 guesses with the bonds half made, and refined the lowest, which it also tried at 24 other places. Another learned potential climbed from 32 copies of the lowest tops. DFT tried 4 of the lowest paths, and a lower one may exist. Moves between sites and conformers are taken to be faster than the step. One calculator jumped between all these structures, which is the likely cause of any warning on its trajectory's energy.", "known_errors": ["Against 15 barriers of small molecules on Ru, Rh, Ir and NiAl, derived from measurements (three are those of functionals that match molecular beams, one of them RPBE), the mean absolute error was 0.41 eV (46% of the mean size) in rev-vdW-DF2, 0.50 (55%) in r²SCAN+rVV10, 0.35 (39%) in optB88-vdW and 0.16 (18%) in RPBE. On average rev-vdW-DF2 put the 7 from the gas 0.56 eV (77%) too low, the 5 splittings on the surface 0.29 eV (31%) too low and the 3 recombinations 0.28 eV (22%) too high. In rev-vdW-DF2, 29 differences between them of over 0.2 eV (0.87 on average) were 58% off, and 86% had the right sign. So rev-vdW-DF2 missed our pass mark (0.2 eV and 25%, with differences under 50% off and 85% right in sign). RPBE met it. Trends between faces are barely tested. No measured case had a halogen, a precursor or a large ligand, or was on Mo or a silicide.", "A random 162 steps were searched again on PET-MAD alone, about three times as hard and from another seed. In rev-vdW-DF2 its top was over 0.1 eV lower (about 14% of a typical barrier) in 24, and that much higher in 11. Only 10 of the lower ones were converged saddles that lead to the products, and those were at most 0.5 eV lower.", "As a test of the program alone, VASP made r²SCAN+rVV10 single points on the same structures for 1099 steps of smaller fragments without spin. Its barriers differed from our DFT code's by a mean 0.004 eV (0.6% of their mean size), and by at most 0.03."], "outcome": "The top is a saddle that was converged on DFT's forces, with a negative curvature along its mode. DFT relaxations from its two sides gave the structures before and after it. Those could stop at 0.05 eV/Å, so either may be a shelf and no true minimum.", "top_above_the_reactants_eV": {"rev-vdW-DF2": 1.0, "r²SCAN+rVV10": 1.07, "optB88-vdW": 1.03, "RPBE": 1.21, "range": "0.21 eV, 19% of their mean size (0.07 eV without RPBE)"}, "top_above_the_free_molecule_eV": {"rev-vdW-DF2": -1.22, "r²SCAN+rVV10": -1.3, "optB88-vdW": -1.21, "RPBE": -0.22, "range": "1.08 eV, 109% of their mean size (0.09 eV without RPBE)", "signs": "agree"}, "reaction_energy_eV": {"rev-vdW-DF2": 0.27, "r²SCAN+rVV10": 0.25, "optB88-vdW": 0.28, "RPBE": 0.5, "range": "0.25 eV, 77% of their mean size (0.03 eV without RPBE)", "signs": "agree"}, "rates": {"about": "By transition-state theory, at kT/h over the highest in free energy of the top and the two sides, with no tunnelling, diffusion or count of equivalent paths. Where two fragments meet, a constant is per site, and is to be multiplied by both coverages. The adsorbate's atoms vibrate harmonically on a rigid slab, with imaginary modes and those under 50 cm⁻¹ raised to that, which understates the entropy of what is loosely bound.", "°C": [200, 300, 400], "forward": {"rev-vdW-DF2_zero_point_change_to_the_top_eV": -0.17, "rev-vdW-DF2_prefactor_over_the_top_at_300_°C_per_s": "1.5e+12", "log10_rate_constant_per_s": {"rev-vdW-DF2": [3.3, 4.9, 6.0], "r²SCAN+rVV10": [2.6, 4.3, 5.5], "optB88-vdW": [3.0, 4.6, 5.8], "RPBE": [1.1, 3.1, 4.5], "range": [2.2, 1.8, 1.5], "range_without_RPBE": [0.7, 0.6, 0.5]}}, "backward": {"rev-vdW-DF2_zero_point_change_to_the_top_eV": -0.02, "rev-vdW-DF2_prefactor_over_the_top_at_300_°C_per_s": "1.2e+13", "log10_rate_constant_per_s": {"rev-vdW-DF2": [5.5, 6.9, 7.8], "r²SCAN+rVV10": [4.6, 6.1, 7.2], "optB88-vdW": [5.2, 6.6, 7.6], "RPBE": [5.8, 7.1, 8.0], "range": [1.2, 1.0, 0.8], "range_without_RPBE": [0.9, 0.8, 0.6]}}, "from_the_gas": {"about": "Of an ideal gas that is trapped at every collision, and then either leaves or takes this step, on 15 sites a nm².", "collisions_per_site_and_s_at_10_Pa": [13000.0, 12000.0, 11000.0], "log10_chance_per_collision": {"rev-vdW-DF2": [0.0, 0.0, 0.0], "r²SCAN+rVV10": [0.0, 0.0, 0.0], "optB88-vdW": [0.0, 0.0, 0.0], "RPBE": [-1.4, -2.0, -2.3], "range": [1.4, 2.0, 2.3], "range_without_RPBE": [0.0, 0.0, 0.0]}}}, "in_rev-vdW-DF2": {"apart": {"CH3CCH*": "C to 1 Al and 1 Sc (×2)", "CH2CCH*": "C to 1 Al and 1 Sc (×3)", "H*": "H to 2 Al and 1 Sc"}, "along_the_path": {"before": {"eV_against_the_top_on_the_structures_mesh": -1.0, "parting_C4–H6_Å": 1.1, "bonded": "C to 1 Al and 1 Sc (×2)"}, "top": {"eV_against_the_top_on_the_structures_mesh": 0.0, "parting_C4–H6_Å": 1.71, "bonded": "C to 1 Al and 1 Sc (×2); C to 1 Sc; H to 1 Al and 1 Sc"}, "after": {"eV_against_the_top_on_the_structures_mesh": -0.17, "parting_C4–H6_Å": 2.52, "bonded": "C to 1 Al and 1 Sc (×2); H to 2 Al and 1 Sc"}}, "at_the_top": {"bonds_to_the_slab_Å": {"C1–Al(s)": [1.95], "C1–Sc(s)": [2.5], "C3–Al(s)": [2.07], "C3–Sc(s)": [2.26], "C4–Sc(s)": [2.59], "H6–Al(s)": [1.97], "H6–Sc(s)": [1.99]}, "own_bonds_Å": {"C1–H2": 1.1, "C1–C3": 1.41, "C3–C4": 1.42, "C4–H5": 1.1, "C4–H7": 1.1}, "bader_charge_e": -2.23, "bader_charges_e": {"C1": -0.89, "H2": 0.01, "C3": -0.75, "C4": -0.14, "H5": 0.02, "H6": -0.51, "H7": 0.03}, "work_function_eV": {"clean": 4.43, "with_it": 4.25}, "d_band_centre_of_the_bonded_atoms_when_clean_eV": 1.95, "largest_move_of_a_slab_atom_Å": 0.29, "wavenumbers_cm-1": "870i 185 216 238 303 372 402 512 602 731 832 973 997 1077 1145 1296 1313 1425 2929 2958 3043", "structure_Å": "C1 0.00 0.00 1.54; H2 -0.61 0.42 2.36; C3 1.40 0.20 1.55; C4 2.01 1.29 2.22; H5 3.10 1.28 2.39; H6 2.14 2.61 1.15; H7 1.44 1.85 2.98; Sc(s) 0.90 1.67 -0.09; Al(s) -0.74 -0.97 0.02; Al(s) 2.39 -0.89 0.10; Al(s) 2.27 4.18 -0.03"}}, "notes": ["No barrier was sought between the gas and its adsorbed state."], "run_times": ["a search for a fragment's poses with the learned potential PET-MAD (71 atoms): 315 s on 16 vCPUs (Intel Xeon).", "a search for a step's saddles with the learned potential PET-MAD (71 atoms): 792 s on 16 vCPUs (AMD EPYC).", "rev-vdW-DF2 search for a saddle and its ends in our DFT code, with the learned potential PET-MAD choosing the steps, 2 runs (71 atoms): 295 to 576 s each on 16 vCPUs (AMD EPYC).", "rev-vdW-DF2 relaxation of a slab in our DFT code (64 atoms): 17 s on 16 vCPUs (AMD EPYC).", "rev-vdW-DF2 single point on a slab in our DFT code, with a search for lower electronic states, 3 runs (64 to 71 atoms): 14 to 222 s each on 16 vCPUs (AMD EPYC, Intel Xeon).", "r²SCAN+rVV10 single point on a slab in our DFT code, with a search for lower electronic states, 2 runs (64 to 71 atoms): 59 to 68 s each on 16 vCPUs (AMD EPYC).", "optB88-vdW single point on a slab in our DFT code, with a search for lower electronic states, 2 runs (64 to 71 atoms): 23 to 95 s each on 16 vCPUs (AMD EPYC, Intel Xeon).", "RPBE single point on a slab in our DFT code, with a search for lower electronic states, 2 runs (64 to 71 atoms): 12 to 19 s each on 16 vCPUs (AMD EPYC).", "searches for saddles and their ends with a learned potential, and not DFT (71 atoms): 5 s on one shared H100.", "rev-vdW-DF2 force constants of an adsorbate by finite differences in our DFT code, 2 runs (71 atoms): 231 to 360 s each on 16 vCPUs (AMD EPYC, Intel Xeon)."]}